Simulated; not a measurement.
{"fragment": "Al(CH3CH(CH3)O)I2", "formula": "AlC3H7OI2", "face": "γ-TiAl(110)", "about": "Part of a network of reactions for the thermal atomic layer deposition of TiAl on itself. The slab was cut from the crystal at rev-vdW-DF2's lattice (a = 2.808, c = 4.064 Å), and is 8.4 Å thick, with its lowest 57% of atoms held and Al outermost. Its indices are those of the usual four-atom cell, whose a is √2 times that one. In rev-vdW-DF2 it had the lowest surface energy, by only 1 to 3%, of 8 endings of 5 low-index faces that aren't polar, each in its smallest cell, at chemical potentials midway between those of the film's equilibria with its two neighbouring solids. In rev-vdW-DF2's tests of this slab with Cl, CO and an adatom, a finer k-mesh than the energies' moved an energy of adsorption by up to 0.02 eV (1.3%), a wider cell (where the site was the same) by 0.02 eV (1.4%), and more held layers by 0.09 eV (6.0%), where the percentages are of those energies' mean size. The film is taken to be this form of the crystal, though it may grow in another, or be amorphous. The clean slab has no moment in rev-vdW-DF2, but r²SCAN+rVV10 has a magnetic state that is 5 meV an atom lower, which isn't used.", "method": "Plane-wave PAW DFT. rev-vdW-DF2 made the structures and vibrations, from starts that learned potentials proposed, and r²SCAN+rVV10, optB88-vdW and RPBE are single points on those structures. optB88-vdW is close kin to rev-vdW-DF2, so their agreement shows little, and RPBE has no dispersion, so it binds large fragments too weakly. A star marks what is adsorbed. Each fragment is alone in its cell on a clean face, where a film that grows is crowded and rough. Energies are electronic, with no zero-point energy unless they say so. The slab is Al48Ti36, with its lowest 48 atoms held, in a cell of 1.37 nm² by 27.5 Å, with a dipole correction. Its k-mesh is 2×2 shifted for structures and 3×3 for energies, which are extrapolated from a Gaussian smearing of 0.2 eV. Each energy had a search for lower electronic states. rev-vdW-DF2's also tested for a magnet, and the other methods have spin only where it found one. Free molecules and solids were relaxed in rev-vdW-DF2 too, in cells and meshes of their own, and each method has one cutoff for them and the slab. Atoms count as bonded within 1.22 times the sum of their covalent radii plus 0.1 Å, and hollows of different stacking aren't told apart. Wavenumbers are with the slab held still, so by the reduced mass the stretch of a bond to one of its atoms is too low, by up to about half where that atom is much the lighter.", "search": "The learned potential PET-MAD relaxed 112 starts, which were made by docking it at random sites. It then tried 96 changes to the lowest. Another learned potential relaxed 144 more starts. DFT relaxed 5 of the proposed structures.", "known_errors": ["Against 9 binding energies of H, O and small molecules on Ru, Rh and Ir, derived from measurements, the mean absolute error was 0.33 eV (29% of the mean size) in rev-vdW-DF2, 0.49 (43%) in r²SCAN+rVV10, 0.33 (29%) in optB88-vdW and 0.29 (25%) in RPBE. In rev-vdW-DF2, all of them were too strong. RPBE's error is mostly that of NH₃ and two alkanes, which it binds too weakly or not at all. In rev-vdW-DF2, 7 differences between them of over 0.2 eV (0.61 on average) were 25% off, and 100% had the right sign. So rev-vdW-DF2 missed our pass mark (0.2 eV and 25%, with differences under 50% off and 85% right in sign). Trends between faces are barely tested. No measured case had a halogen, a precursor or a large ligand, or was on Mo or a compound.", "In all 26 whole reactions that were checked against tabulated enthalpies (of metal halides, carbonyls and RuO₄), all four methods put the way from the gaseous precursor to the film too far uphill, by a mean 1.6 to 1.9 eV a molecule (47% to 57% of the mean size). Their spread doesn't show this error, and how it's shared among the steps is unknown.", "A random 75 early fragments were searched again, about three times as hard and from another seed. In rev-vdW-DF2 that found a state over 0.1 eV lower (3% of a mean formation energy) in 6 of them, by at most 0.8 eV. The larger ones among them had had about 50 to 65 starts on PET-MAD, where later ones have 112."], "first_starts_that_became_something_else_on_PET-MAD": {"Al(CH3CH(CH3)O)I* + I*": 27, "Al(CH3CH(CH3)O)* + 2 I*": 1}, "adsorption_energy_eV": {"reaction": "Al(CH3CH(CH3)O)I2(g) → Al(CH3CH(CH3)O)I2*", "rev-vdW-DF2": -2.83, "r²SCAN+rVV10": -3.02, "optB88-vdW": -2.88, "RPBE": -1.51, "range": "1.51 eV, 59% of their mean size (0.19 eV without RPBE)", "signs": "agree"}, "formation_energy_eV": {"reaction": "Al(solid) + 3 CH4(g) + H2O(g) + 2 HI(g) → Al(CH3CH(CH3)O)I2* + 4.5 H2(g)", "rev-vdW-DF2": -3.33, "r²SCAN+rVV10": -3.35, "optB88-vdW": -3.67, "RPBE": -1.36, "range": "2.31 eV, 79% of their mean size (0.34 eV without RPBE)", "signs": "agree"}, "desorption": {"about": "Whole, by detailed balance with an ideal gas, assuming that every collision sticks with no barrier, on 15 sites a nm². It may react sooner. The adsorbate's atoms vibrate harmonically on a rigid slab, with imaginary modes and those under 50 cm⁻¹ raised to that, which understates the entropy of what is loosely bound.", "°C": [200, 300, 400], "rev-vdW-DF2_zero_point_change_on_adsorbing_eV": 0.01, "free_energy_of_adsorption_at_10_Pa_eV": {"rev-vdW-DF2": [-1.33, -1.03, -0.73], "r²SCAN+rVV10": [-1.51, -1.21, -0.91], "optB88-vdW": [-1.38, -1.08, -0.78], "RPBE": [-0.01, 0.29, 0.59]}, "log10_rate_constant_per_s": {"rev-vdW-DF2": [-10.5, -5.4, -1.9], "r²SCAN+rVV10": [-12.5, -7.1, -3.3], "optB88-vdW": [-11.0, -5.9, -2.3], "RPBE": [3.5, 6.1, 8.0], "range": [16.0, 13.2, 11.3], "range_without_RPBE": [2.0, 1.7, 1.4]}}, "in_rev-vdW-DF2": {"bonded": "Al to 4 Al and 1 Ti; O to 1 Al; I to 1 Al (×2)", "bonds_to_the_slab_Å": {"Al1–Ti(s)": [2.69], "Al1–Al(s)": [2.74, 2.87, 2.89, 3.06], "O12–Al(s)": [1.88], "I13–Al(s)": [2.93], "I14–Al(s)": [3.03]}, "own_bonds_Å": {"C2–C6": 1.52, "C6–C8": 1.52, "Al1–O12": 1.86, "C6–O12": 1.47, "Al1–I13": 2.7, "Al1–I14": 2.72}, "bader_charge_e": -1.22, "bader_charges_e": {"Al1": 1.17, "C2": 0.02, "C6": 0.45, "C8": 0.02, "O12": -1.47, "I13": -0.72, "I14": -0.7}, "work_function_eV": {"clean": 4.29, "with_it": 4.31}, "d_band_centre_of_the_bonded_atoms_when_clean_eV": 1.13, "largest_move_of_a_slab_atom_Å": 0.22, "wavenumbers_cm-1": "19 34 37 57 60 69 72 91 97 139 150 236 245 256 282 309 377 416 428 576 816 900 904 914 1087 1123 1158 1311 1335 1348 1364 1421 1426 1438 1446 2917 2930 2939 2991 3003 3020 3025", "structure_Å": "Al1 0.00 0.00 1.46; C2 -3.31 1.34 3.36; H3 -3.87 1.95 2.63; H4 -3.53 0.28 3.17; H5 -3.67 1.60 4.37; C6 -1.82 1.62 3.24; H7 -1.28 0.99 3.97; C8 -1.46 3.08 3.47; H9 -0.39 3.25 3.29; H10 -1.71 3.37 4.50; H11 -2.04 3.73 2.79; O12 -1.35 1.19 1.93; I13 2.03 0.89 3.01; I14 -1.05 -2.04 2.92; Ti(s) 0.12 -0.14 -1.23; Al(s) 2.19 -1.55 -0.02; Al(s) -1.94 -1.58 0.06; Al(s) 2.23 1.26 0.11; Al(s) -2.02 1.33 0.18"}, "doubts": ["Some of these results are doubtful; see the notes after them."], "notes_on_the_results": {"doubts": ["In DFT 1 of its 5 starts didn't stay whole, and the lowest of those became Al(CH3CH(CH3)O)I* + I*, so this minimum may be a high and short-lived one, whose energy is no guide to how strongly the face binds it."]}, "run_times": ["a search for a fragment's poses with the learned potential PET-MAD (98 atoms): 828 s on 16 vCPUs (AMD EPYC).", "relaxations with a learned potential, and not DFT (98 atoms): 28 s on one shared H100.", "rev-vdW-DF2 relaxation of a slab, 6 runs (84 to 98 atoms): 24 to 966 s each on 16 vCPUs (AMD EPYC, Intel Xeon).", "rev-vdW-DF2 single point on a slab, with a search for lower electronic states, 3 runs (84 to 98 atoms): 22 to 329 s each on 16 vCPUs (AMD EPYC).", "r²SCAN+rVV10 single point on a slab, with a search for lower electronic states, 2 runs (84 to 98 atoms): 122 to 159 s each on 16 vCPUs (AMD EPYC).", "optB88-vdW single point on a slab, with a search for lower electronic states, 2 runs (84 to 98 atoms): 37 to 65 s each on 16 vCPUs (AMD EPYC).", "RPBE single point on a slab, with a search for lower electronic states, 2 runs (84 to 98 atoms): 27 to 66 s each on 16 vCPUs (AMD EPYC, Intel Xeon).", "rev-vdW-DF2 force constants of an adsorbate by finite differences in the DFT code, 3 runs (98 atoms): 421 to 690 s each on 16 vCPUs (AMD EPYC)."]}